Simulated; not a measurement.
{"formula": "TlCr5Se8", "space_group": "C2/m", "property": "relaxed structure and ground state", "method": {"name": "PBE0", "program": "dft", "in_general": "The crystal is relaxed with density functional theory in a plane-wave PAW code, using PBE0, a hybrid functional with a quarter of exact exchange, with spin. DFT starts from a learned potential's guess (PET-MAD or PET-OMat) where that lies near the starting structure, and from the starting structure too where the guess goes far. A few collinear magnetic orders are tried wherever a moment survives, and the relaxation keeps the starting symmetry unless such an order lowers it. All this is at 0 K, for perfectly ordered crystals, without zero-point energy, spin–orbit coupling, a Hubbard U or long-range dispersion forces. Here r²SCAN relaxes each crystal first and searches its magnetic orders. PBE0 then relaxes it again on a coarser k-mesh, and its energy is corrected to the usual mesh by the change that r²SCAN shows between the two. In HSE06, where we tested it, that leaves an error of about 2 meV per atom in an insulator, and up to 20 in a metal. Where both functionals give a crystal no moments and a gap of over 0.15 eV, and r²SCAN shows that the coarser mesh displaces its structure, that is corrected in the same way.", "caveats": ["Spin–orbit coupling, which is left out, may narrow this gap. In our tests on 202 insulators with thallium, pooled over methods from PBE and r²SCAN to hybrids and G₀W₀, it took 0.15 eV off the gap in the median, and up to 1.0."]}, "structure": {"cell": {"a": 18.969, "b": 3.665, "c": 9.122, "beta": 105.54}, "sites": [["Tl", "2a", 0, 0, 0], ["Cr", "2d", 0, 0.5, 0.5], ["Cr", "4i", 0.1578, 0, 0.4746], ["Cr", "4i", 0.2046, 0, 0.8336], ["Se", "4i", 0.0764, 0, 0.6498], ["Se", "4i", 0.262, 0, 0.3448], ["Se", "4i", 0.3295, 0, 0.0122], ["Se", "4i", 0.4169, 0, 0.6765]], "relaxed_in": "PBE0", "starting_structure": "a measured one from the Crystallography Open Database", "before_relaxation": {"space_group": "C2/m", "cell": {"a": 18.699, "b": 3.594, "c": 8.942, "beta": 104.7}, "sites": [["Tl", "2a", 0, 0, 0], ["Cr", "2d", 0, 0.5, 0.5], ["Cr", "4i", 0.1571, 0, 0.4819], ["Cr", "4i", 0.2046, 0, 0.8336], ["Se", "4i", 0.0738, 0, 0.6613], ["Se", "4i", 0.2604, 0, 0.3425], ["Se", "4i", 0.3319, 0, 0.007], ["Se", "4i", 0.415, 0, 0.6789]]}}, "values": {"volume_Å3_per_atom": 21.82, "density_g_per_cm3": 5.96, "formation_energy_eV_per_atom": -0.846, "band_gap_eV": 1.55, "least_direct_gap_eV": 1.69, "magnetic_order": "ferromagnetic", "net_spin_moment_μB_per_formula_unit": 15.0, "largest_atomic_spin_moment_μB": 3.02}, "measured": ["Measured at an unlisted temperature: a = 18.699 Å, b = 3.594 Å, c = 8.942 Å and β = 104.70° (Klepp and Boller, Journal of Solid State Chemistry 48, 388, 1983; COD 1536714). The relaxed volume is 5.1% larger. In the measured cell, the relaxed fractional coordinates put every atom within 0.13 Å of its measured place."], "notes_on_the_results": {"notes": ["Relaxed TlCr₅Se₈: space group C2/m, 14 atoms in the primitive cell, 21.82 Å³ per atom, 5.96 g/cm³", "Neighbours: Tl has 10 Se (4 at 3.47, 4 at 3.74 and 2 at 3.85 Å) and 2 Tl at 3.66 Å. Cr1 has 6 Se (4 at 2.50 and 2 at 2.54 Å) [CrSe₆ octahedron, angles 86 to 94°]. Cr2 and Cr3 have 6 Se at 2.49 to 2.65 Å [CrSe₆ octahedron, angles 84 to 98°]. Se1 has 4 Cr (3 at 2.50 and 1 at 2.56 Å) and 1 Tl at 3.85 Å. Se2 has 5 Cr (1 at 2.56, 2 at 2.64 and 2 at 2.65 Å). Se3 and Se4 have 3 Cr at 2.49 to 2.54 Å and 2 Tl at 3.47 to 3.74 Å. The shortest Cr–Cr distance is 3.16 Å.", "Formation energy: −0.846 eV per atom, from hcp Tl (space group P6_3/mmc), antiferromagnetic bcc Cr (space group Im-3m) and trigonal Se (space group P3_121).", "Magnetism: ferromagnetic, with a net moment of 15.00 μB per formula unit (μ₀M = 0.572 T). The moments within atomic spheres, whose radii are about 0.4 of each atom's shortest bond and so grow with it, are Cr1 2.96, Cr2 3.02, Cr3 3.02, Se1 −0.14, Se2 −0.12, Se3 −0.18, Se4 −0.15 μB. r²SCAN searched the magnetic orders from 27 collinear starts, and its best with opposed spins was then relaxed in PBE0 too. In PBE0 that lies 1.8 meV per Cr above parallel spins. In r²SCAN itself, the best order with opposed spins lies 3.5 meV per Cr above parallel spins.", "r²SCAN had relaxed the crystal to 21.74 Å³ per atom.", "Band gap (PBE0): 1.55 eV, indirect, from the zone-boundary point k = (0, 0, 0.5) to a point near k = (0, 0.15, 0). Both edges belong to the majority spin. The least direct gap within one spin is 1.69 eV, at a point near k = (0, 0.15, 0). Spin–orbit coupling, which is left out, may narrow this gap. In our tests on 202 insulators with thallium, pooled over methods from PBE and r²SCAN to hybrids and G₀W₀, it took 0.15 eV off the gap in the median, and up to 1.0. On this structure r²SCAN's gap is 0.47 eV, from the zone-boundary point k = (1, 0, −0.5) to a point near k = (1, 0.47, −0.5), and its least direct gap within one spin is 0.66 eV. Here k is in the reciprocal axes of the conventional cell."]}, "run_times": {"this_calculation": ["r²SCAN single point, 10 runs: from 10 s (14 atoms, 20 k-points, spin-polarised) to 43 s (14 atoms, 60 k-points, spin-polarised, light settings) on 4 vCPUs, summing to 4.0 min.", "r²SCAN single point, 25 runs (spin-polarised): from 7 s (14 atoms, 80 k-points, light settings) to 45 s (28 atoms, 30 k-points, light settings) on 16 vCPUs, summing to 8.3 min.", "r²SCAN relaxation, 5 runs (spin-polarised): from 16 s (14 atoms, 144 k-points, 2 steps) to 33 s (28 atoms, 45 k-points, 6 steps) on 16 vCPUs (AMD EPYC), summing to 1.9 min.", "PBE0 single point, 2 runs (14 atoms, spin-polarised): 39 s (20 k-points) and 44 s (36 k-points) on 16 vCPUs (AMD EPYC).", "PBE0 single point (28 atoms, 10 k-points, spin-polarised): 99 s on 32 vCPUs (Intel Xeon).", "PBEsol+U single point, 12 runs (spin-polarised): from 9 s (14 atoms, 10 k-points) to 23 s (28 atoms, 5 k-points) on 4 vCPUs, summing to 3.3 min.", "PBEsol+U search for the lowest filling of the orbitals, 2 runs (spin-polarised, light settings): 14 s (14 atoms, 10 k-points) and 52 s (28 atoms, 5 k-points) on 4 vCPUs.", "PBE0 single point (14 atoms, 20 k-points, spin-polarised): 3.5 min on 16 vCPUs (AMD EPYC).", "PBE0 single point (28 atoms, 10 k-points, spin-polarised): 11 min on 32 vCPUs (Intel Xeon).", "PBE0 relaxation (14 atoms, 20 k-points, spin-polarised, 5 steps): 1.8 min on 16 vCPUs (AMD EPYC).", "PBE0 relaxation (28 atoms, 10 k-points, spin-polarised, 5 steps): 2.6 min on 32 vCPUs (AMD EPYC).", "r²SCAN single point with band energies, 3 runs (14 atoms, 144 k-points, spin-polarised): from 15 s (bands at 30 k-points) to 29 s (bands at 149 k-points) on 16 vCPUs (AMD EPYC), summing to 62 s.", "PBE0 single point with band energies (14 atoms, 36 k-points, bands at 10 k-points, spin-polarised): 83 s on 16 vCPUs (AMD EPYC).", "Together these used 14 vCPU-hours."]}}